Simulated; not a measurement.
{"formula": "ZnGeAs2", "space_group": "I-42d", "property": "point defect", "of": {"defect": "C on As's site"}, "method": {"name": "r²SCAN supercell at one k-point, searched from several starting structures in PBEsol, corrected for its size, and set against HSE06's band edges", "program": "VASP 6.6.1, with our DFT code for the band edges and the permittivity, and pydefect 0.10.1 for the correction", "known_error": "Twenty-four acceptors' levels were 0.26 eV from measured ones on average, and mostly too deep; formation energies were 0.5 eV off for Schottky and Frenkel pairs, nearly all in halides, and a like calculation of neutral oxygen vacancies was 0.8 eV off."}, "notes": ["Charges from +1 to −1 were calculated, in a supercell of 48 atoms whose images lie 10.6 Å apart. There, at one k-point, VASP relaxed eight defect structures with PBEsol, and then, with r²SCAN, the best at each charge that the defect held. A relaxation stops, often at its first step in the second functional, once it is predicted to gain under 4 meV more in the first or 8 meV in the second, and that gain is counted. One that runs out of steps may have up to 50 meV left. The size correction (after Kumagai and Oba) uses a static permittivity of 15.0 to 15.5 by axis.", "Only the nearest neighbours are listed, so longer bonds may be left out."], "caution": "Some of these results are doubtful; see the notes after them.", "structure": {"cell": {"a": 5.672, "c": 11.203}, "sites": [["Zn", "4a", 0, 0, 0], ["Ge", "4b", 0, 0, 0.5], ["As", "8d", 0.2509, 0.25, 0.125]], "relaxed_in": "r²SCAN", "starting_structure": "a measured one from the Crystallography Open Database"}, "values": {"host_band_gap_eV": 1.03, "stable_charges": [0, -1], "transition_levels": [{"charges": "0/-1", "above_valence_band_eV": 0.01, "below_conduction_band_eV": 1.02, "kind": "shallow acceptor"}], "formation_energy_with_fermi_level_at_valence_band_top_eV": {"0": 2.54, "-1": 2.55}, "formation_energy_with_fermi_level_in_mid_gap_eV": 2.04, "growth_for_these_energies": {"favours_the_defect": "most", "chemical_potentials_from_elements_at_0_K_eV": {"C": 0.0, "As": -0.41}, "in_equilibrium_with": ["elemental C", "elemental Ge", "solid Zn₃As₂ from the Materials Project"]}}, "ground_state": {"method": "r²SCAN", "program": "our DFT code", "energy_above_hull_meV_per_atom": 0, "magnetic_order": "none"}, "notes_on_the_results": {"notes": ["Aligned by the mean electrostatic potential, HSE06's valence-band top lies 0.18 eV below r²SCAN's, and its conduction-band bottom 0.24 eV above r²SCAN's, whose gap is 0.61 eV with the supercell's settings. Unless it is said below, a deep level stays put while those edges move, so its depth changes by that edge's shift.", "The level (0/−1) is shallow: no deeper state of its hole was found by a search that began in PBEsol, and a hydrogen-like model with a calculated band mass of 0.23 free-electron masses binds it by roughly 0.014 eV.", "At a charge of −1, it has 2 Ge at 2.00 Å and 2 Zn at 2.06 Å, where As had 2 Ge at 2.44 Å and 2 Zn at 2.45 Å.", "With the Fermi level at the valence-band top, the formation energy is 4.79 eV at a charge of +1. By these runs that charge is never stable, and in a larger cell the defect may not keep it.", "The remaining notes are on the crystal's structure and ground state.", "Only estimates put some other structures of this formula higher, so one may still be lower. They rest partly on a stored DFT result in our DFT code's r²SCAN+rVV10, shifted by a fit to the scale of our DFT code's r²SCAN, and partly on a structure that a learned potential relaxed, and DFT didn't.", "At its size, the gap in r²SCAN is typically 20 to 40% too narrow, by our tests, and can be under half the real one."]}, "run_times": {"this_property": ["Our DFT code, r²SCAN single point (8 atoms, 75 k-points): 9 s on 4 vCPUs (AMD EPYC).", "Our DFT code, HSE06 single point with band energies (8 atoms, 75 k-points, bands at 2 k-points): 41 s on 16 vCPUs (AMD EPYC).", "Our DFT code, r²SCAN single point with band energies (8 atoms, 5×5×5 k-mesh, bands at 4 k-points): 22 s on 4 vCPUs (AMD EPYC).", "Our DFT code, r²SCAN DFPT Γ-point phonons, permittivity and Born charges with their ground state (8 atoms, 200 k-points, 4,320-point k-mesh for the field's response in a reduced basis): 29 min on 32 vCPUs (Intel Xeon).", "pydefect, finite-size charge corrections, 7 runs: 2 to 3 s each on 4 vCPUs (AMD EPYC), summing to 16 s.", "Its runs, timed or not, include those on the perfect crystal, and any on an element, but not those behind its hull of competing phases."]}}